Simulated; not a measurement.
{"material": "amorphous Zr₇₂Si₂₈ oxide", "family": "amorphous high-κ oxides", "design": {"base": "Zr", "second": "Si", "second_percent": 28, "third": null, "third_percent": 0, "fourth": null, "fourth_percent": 0, "nitrogen": 0}, "nominal_atomic_percent": {"O": 66.67, "Si": 9.33, "Zr": 24.0}, "method": "One cell of this glass, which learned potentials quenched from the melt and DFT then relaxed. One cell's values scatter about the glass's. Springs kept the hot anions from pairing. So fast a quench leaves more disorder than a real glass has, and the composition may really crystallise or unmix. VASP then calculated the cells in r²SCAN+rVV10 at one k-point, without spin. A cell counts as relaxed if no force is over 0.15 eV/Å. A learned potential proposes how the ions follow a strain or a field, and directions in which it slides are pinned. That can leave one cell's modulus a fifth too high. The moduli are Voigt's averages, an upper bound. Neighbours are counted within 1.32 times the cation's usual distance to its three nearest anions, and their means are over the cations. The mean bond length averages each kind of bond's median. The formation energy is from the elements' crystals and molecules, whose runs had their own cutoff and k-meshes, with no correction. The electrons' responses are plain r²SCAN's. The spectrum is of independent electrons on a finer mesh, with the empty bands raised by HSE06's shift. Tauc's line is fitted where α is 30,000 to 200,000 per cm, and no gap is given where it ends well below the cells' lowest transitions. The index is at 633 nm, from ε∞ in a finite field, with that spectrum's dispersion.", "check_against_measurements": {"summary": "Against measurements on dense films and bulk glasses of oxides and oxynitrides, this method's mean error, and its root-mean-square error in a change, were: density 1% low and 5% (45 cases); Young's modulus 18% low and 21% (29 cases); index 1% high and 3% (34 cases); dielectric constant κ 3% low and 37% (76 cases); Tauc gap 13% low and 23% (31 cases, and 1 with no value). Over amorphous materials of all sorts, they were 1% high and 2% for 50 bond lengths, and 1% high and 13% for 53 coordination numbers. No formation energy or thermal conductivity was compared.", "properties": {"density": {"bar": "met", "least_change_taken_as_resolved": "12%"}, "Young's modulus": {"bar": "missed, with an error in a change of 21% (23% among films), against a bar of 11% and 64% for predicting no change", "least_change_taken_as_resolved": "26%"}, "refractive index": {"bar": "missed, with an error in a change of 4.1% among films, against a bar of 3.5% and 19% for predicting no change", "least_change_taken_as_resolved": "7%"}, "dielectric constant κ": {"bar": "missed, with an error in a change of 37% (45% among films), against a bar of 15% and 90% for predicting no change", "least_change_taken_as_resolved": "57%"}, "Tauc gap": {"bar": "missed, with an error in a change of 23%, against a bar of 9% and 39% for predicting no change", "least_change_taken_as_resolved": "26%"}, "mean bond length": {"bar": "missed, with an error in a change of 2.7% among films, against a bar of 2% and 22% for predicting no change", "least_change_taken_as_resolved": "4%"}, "mean coordination number": {"bar": "missed, with an error in a change of 13% (15% among films), against a bar of 10% and 69% for predicting no change", "least_change_taken_as_resolved": "17%"}}}, "known_limit": "In the comparison with measurements, five of nine films with much La or Zr had a calculated κ of 1.6 to 1.8 times the measured one, though two of LaLuO₃ had a third too little. So a rise in κ that comes from adding either may not be real.", "atoms_in_the_cell": {"O": 66, "Si": 9, "Zr": 24}, "density_g_per_cm3": 4.467, "youngs_modulus_gpa": 109.222, "mean_coordination": 5.727, "mean_bond_length_angstrom": 2.041, "formation_energy_ev_per_atom": -3.435, "static_dielectric_constant": 15.338, "refractive_index": 1.978, "tauc_gap_ev": 5.275, "bulk_modulus_gpa": 96.323, "shear_modulus_gpa": 41.656, "electronic_dielectric_constant": 3.795, "hse06_gap_between_levels_at_gamma_ev": 4.871, "failures": [], "structure_from_the_learned_potential": {"cubic_cell_side_angstrom": 10.922, "positions_angstrom": {"O": [[9.607, 2.06, 1.003], [5.061, 2.529, 8.728], [9.259, 0.086, 2.578], [4.822, 0.352, 2.953], [8.028, 5.602, 5.071], [1.711, 3.784, 8.569], [5.631, 8.526, 8.828], [9.933, 6.446, 3.671], [6.701, 9.255, 3.165], [9.348, 5.852, 0.898], [0.049, 7.635, 5.936], [4.248, 5.094, 7.22], [1.029, 9.815, 2.59], [4.582, 0.974, 10.851], [7.254, 6.509, 2.336], [2.467, 5.928, 0.965], [6.186, 6.332, 7.967], [8.219, 2.912, 4.618], [9.478, 10.246, 10.888], [3.376, 8.093, 10.172], [2.162, 0.772, 4.183], [6.01, 7.151, 4.562], [5.867, 8.528, 0.959], [0.478, 4.206, 0.438], [2.72, 3.54, 5.343], [0.111, 7.408, 8.375], [9.079, 9.441, 8.064], [1.073, 7.343, 2.596], [6.742, 10.293, 10.343], [6.844, 3.907, 7.046], [8.536, 7.848, 10.262], [6.82, 0.33, 6.982], [5.089, 4.622, 4.598], [6.9, 0.839, 1.643], [1.087, 9.889, 10.887], [4.902, 10.003, 5.0], [9.032, 4.001, 2.582], [3.509, 8.073, 2.835], [3.357, 9.924, 1.256], [2.628, 1.46, 9.124], [3.745, 2.816, 3.211], [8.806, 6.586, 7.403], [5.092, 2.16, 5.482], [10.861, 2.468, 4.915], [4.496, 10.805, 8.611], [5.082, 5.675, 1.445], [0.037, 5.173, 6.511], [6.574, 3.206, 2.138], [7.055, 4.501, 10.336], [7.183, 0.6, 4.402], [10.613, 10.74, 5.678], [0.279, 1.967, 9.983], [3.741, 8.544, 7.068], [9.043, 8.336, 1.923], [0.084, 7.615, 0.209], [9.102, 8.954, 4.682], [1.06, 1.895, 1.662], [4.273, 5.429, 9.888], [7.073, 8.733, 6.584], [3.929, 3.494, 0.657], [1.052, 9.89, 8.171], [9.049, 1.432, 6.657], [2.29, 6.638, 7.573], [0.683, 1.77, 7.328], [0.681, 4.392, 3.408], [1.919, 9.012, 4.924]], "Si": [[5.987, 10.545, 3.878], [4.243, 3.272, 4.717], [4.202, 1.319, 9.295], [3.825, 5.108, 0.546], [9.43, 7.434, 0.623], [1.294, 2.229, 8.746], [10.603, 1.369, 6.126], [0.093, 2.695, 0.515], [10.385, 6.612, 7.106]], "Zr": [[5.012, 2.037, 1.636], [1.679, 8.561, 6.927], [4.136, 7.037, 8.52], [7.485, 4.839, 1.334], [1.664, 2.53, 3.62], [7.042, 2.129, 6.075], [10.818, 0.048, 1.288], [7.67, 9.93, 1.077], [8.625, 10.238, 6.289], [0.359, 5.609, 1.869], [9.669, 4.442, 4.473], [4.83, 9.692, 10.571], [5.821, 4.344, 8.818], [5.314, 7.385, 2.545], [10.676, 9.145, 9.488], [2.107, 8.321, 0.984], [3.061, 10.071, 3.437], [8.284, 1.895, 2.724], [5.365, 9.794, 7.042], [6.157, 5.638, 5.92], [0.143, 8.482, 4.002], [7.636, 7.895, 8.415], [8.058, 7.409, 3.949], [2.193, 4.75, 6.977]]}}, "structure_relaxed_by_dft": {"cubic_cell_side_angstrom": 10.915, "positions_angstrom": {"O": [[9.548, 2.081, 0.979], [5.142, 2.497, 8.724], [9.314, 0.124, 2.628], [4.822, 0.345, 2.949], [8.033, 5.634, 5.117], [1.663, 3.848, 8.573], [5.577, 8.513, 8.8], [9.92, 6.438, 3.683], [6.699, 9.228, 3.142], [9.351, 5.861, 0.922], [0.007, 7.643, 5.922], [4.222, 5.074, 7.246], [1.041, 9.784, 2.578], [4.601, 0.941, 10.835], [7.277, 6.555, 2.319], [2.487, 5.89, 0.981], [6.157, 6.336, 7.961], [8.207, 2.914, 4.633], [9.473, 10.258, 10.881], [3.339, 8.069, 10.143], [2.164, 0.756, 4.178], [5.99, 7.144, 4.544], [5.851, 8.519, 0.937], [0.471, 4.2, 0.432], [2.721, 3.512, 5.336], [0.15, 7.444, 8.357], [9.066, 9.421, 8.086], [1.066, 7.31, 2.563], [6.75, 10.235, 10.269], [6.829, 3.917, 7.031], [8.457, 7.861, 10.337], [6.813, 0.314, 6.991], [5.08, 4.622, 4.603], [6.915, 0.795, 1.638], [1.104, 9.902, 10.888], [4.902, 9.965, 4.976], [9.056, 4.016, 2.602], [3.498, 8.046, 2.793], [3.362, 9.906, 1.24], [2.659, 1.559, 9.135], [3.745, 2.81, 3.191], [8.798, 6.602, 7.497], [5.093, 2.14, 5.46], [10.858, 2.44, 4.922], [4.458, 10.804, 8.579], [5.111, 5.647, 1.447], [10.91, 5.18, 6.501], [6.597, 3.188, 2.124], [7.066, 4.553, 10.329], [7.19, 0.575, 4.412], [10.645, 10.7, 5.759], [0.273, 1.962, 9.977], [3.697, 8.578, 7.06], [9.117, 8.366, 1.952], [0.08, 7.631, 0.161], [9.085, 8.968, 4.674], [1.019, 1.896, 1.667], [4.278, 5.435, 9.882], [7.066, 8.709, 6.587], [3.969, 3.468, 0.629], [1.082, 9.93, 8.182], [9.047, 1.418, 6.66], [2.279, 6.647, 7.459], [0.7, 1.802, 7.336], [0.694, 4.385, 3.453], [1.908, 8.962, 4.872]], "Si": [[5.994, 10.524, 3.861], [4.241, 3.261, 4.703], [4.223, 1.326, 9.288], [3.843, 5.086, 0.543], [9.44, 7.443, 0.638], [1.296, 2.276, 8.757], [10.611, 1.358, 6.149], [0.055, 2.695, 0.509], [10.362, 6.631, 7.115]], "Zr": [[5.032, 2.01, 1.633], [1.648, 8.597, 6.884], [4.084, 7.019, 8.482], [7.478, 4.856, 1.337], [1.653, 2.518, 3.62], [7.035, 2.117, 6.089], [10.826, 0.04, 1.295], [7.662, 9.896, 1.03], [8.623, 10.217, 6.299], [0.347, 5.565, 1.896], [9.654, 4.448, 4.51], [4.806, 9.663, 10.537], [5.824, 4.351, 8.816], [5.311, 7.367, 2.538], [10.699, 9.18, 9.474], [2.114, 8.285, 0.971], [3.054, 10.047, 3.425], [8.296, 1.891, 2.73], [5.344, 9.784, 7.017], [6.148, 5.642, 5.928], [0.113, 8.446, 3.954], [7.6, 7.918, 8.464], [8.039, 7.419, 3.965], [2.158, 4.742, 6.936]]}}, "run_times": ["melt and quench on the learned potential PET-MAD-S 1.6, 6 runs (99 to 102 atoms): 7,022 to 9,393 s each on 4 vCPUs (AMD EPYC).", "r²SCAN+rVV10 relaxation in VASP, 6 runs (99 to 102 atoms): 268 to 1,523 s each on 16 vCPUs (AMD EPYC, Intel Xeon).", "r²SCAN response to a field in VASP, 4 runs (99 to 102 atoms): 900 to 1,843 s each on 16 vCPUs (AMD EPYC, Intel Xeon).", "r²SCAN+rVV10 force constants in VASP, 4 runs (99 to 102 atoms): 480 to 949 s each on 16 vCPUs (AMD EPYC, Intel Xeon).", "r²SCAN+rVV10 elastic constants in VASP, 5 runs (99 to 102 atoms): 573 to 1,002 s each on 16 vCPUs (AMD EPYC, Intel Xeon).", "HSE06 levels in VASP, 4 runs (99 to 102 atoms): 147 to 242 s each on 16 vCPUs (Intel Xeon).", "r²SCAN optical spectrum in VASP, 4 runs (99 to 102 atoms): 529 to 1,026 s each on 16 vCPUs (AMD EPYC, Intel Xeon).", "r²SCAN+rVV10 elastic constants in VASP, with no result: 1,615 s on 16 vCPUs (AMD EPYC).", "r²SCAN response to a field in VASP (again, by damped steps, as the Born charges had missed their sum rule) (99 atoms): 1,563 s on 16 vCPUs (Intel Xeon)."]}